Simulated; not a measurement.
{"material": "amorphous Si₁₇Te₅₆Se₂₇", "family": "infrared chalcogenide glasses", "design": {"base": "Te", "second": "Se", "second_percent": 27, "third": "Si", "third_percent": 17, "fourth": null, "fourth_percent": 0}, "nominal_atomic_percent": {"Se": 27.0, "Si": 17.0, "Te": 56.0}, "method": "One cell of this glass, which learned potentials quenched from the melt and DFT then relaxed. One cell's values scatter about the glass's. The melts were cooled under a load, which was chosen to bring six trial glasses near their measured densities. So fast a quench leaves more disorder than a real glass has, and the composition may really crystallise or unmix. VASP then calculated the cells in r²SCAN+rVV10 at one k-point, without spin. A cell counts as relaxed if no force is over 0.15 eV/Å. A learned potential proposes how the ions follow a strain or a field, and directions in which it slides are pinned. That can leave one cell's modulus a fifth too high. The moduli are Voigt's averages, an upper bound. Neighbours are counted within 0.4 Å of the sum of their covalent radii but not across four-membered rings, and their means are over the atoms. The mean bond length averages each kind of bond's median. The formation energy is from the elements' crystals and molecules, whose runs had their own cutoff and k-meshes, with no correction. The electrons' responses are plain r²SCAN's. The spectrum is of independent electrons on a finer mesh, with the empty bands raised by HSE06's shift. Tauc's line is fitted where α is 100,000 to 400,000 per cm. The index is at 1550 nm, from that spectrum alone. The index leaves out the defects' absorption, below the Tauc gap or under 0.25 eV in r²SCAN. A nearly gapless cell's index can be a fifth from the others'.", "check_against_measurements": {"summary": "Against measurements on chalcogenide films and glasses, this method's mean error, and its root-mean-square error in a change, were: density 3% low and 4% (32 cases, and 1 with no value); Young's modulus 14% low and 20% (32 cases); index 7% high and 11% (18 cases); dielectric constant κ 4% high and 24% (8 cases, and 2 with no value); Tauc gap 22% low and 29% (27 cases). Over amorphous materials of all sorts, they were 1% high and 2% for 50 bond lengths, and 1% high and 13% for 53 coordination numbers. Between like materials the Tauc gap did no better than predicting no change. There were too few cases to judge dielectric constant κ. No formation energy or thermal conductivity was compared.", "properties": {"density": {"bar": "met", "least_change_taken_as_resolved": "10%"}, "Young's modulus": {"bar": "missed, with an error in a change of 20%, against a bar of 13% and 44% for predicting no change", "least_change_taken_as_resolved": "22%"}, "refractive index": {"bar": "missed, with an error in a change of 11%, against a bar of 3.5% and 22% for predicting no change", "least_change_taken_as_resolved": "13%"}, "mean bond length": {"bar": "missed, with an error in a change of 2.7% among films, against a bar of 2% and 22% for predicting no change", "least_change_taken_as_resolved": "4%"}, "mean coordination number": {"bar": "missed, with an error in a change of 13% (15% among films), against a bar of 10% and 69% for predicting no change", "least_change_taken_as_resolved": "17%"}}, "failed": {"Tauc gap, between like materials": "an error in a change of 29%, against a bar of 9% and 24% for predicting no change"}}, "atoms_in_the_cell": {"Se": 27, "Si": 17, "Te": 56}, "density_g_per_cm3": 4.737, "youngs_modulus_gpa": 17.661, "mean_coordination": 2.46, "mean_bond_length_angstrom": 2.557, "formation_energy_ev_per_atom": -0.081, "bulk_modulus_gpa": 14.182, "shear_modulus_gpa": 6.832, "failures": [], "structure_from_the_learned_potential": {"cubic_cell_side_angstrom": 15.041, "positions_angstrom": {"Se": [[2.818, 10.729, 5.978], [3.39, 6.441, 11.985], [7.67, 6.627, 7.108], [5.293, 12.418, 3.678], [3.013, 2.178, 6.674], [8.355, 6.971, 14.05], [4.889, 8.658, 3.417], [0.781, 11.721, 9.007], [6.485, 11.299, 9.718], [4.529, 13.9, 11.578], [3.552, 8.975, 9.005], [4.351, 5.531, 7.808], [1.312, 4.393, 9.248], [7.308, 0.976, 12.958], [3.98, 1.364, 14.308], [3.906, 13.692, 7.898], [4.123, 2.564, 10.29], [6.626, 7.773, 10.601], [10.098, 4.151, 12.722], [8.066, 10.206, 12.876], [10.712, 0.739, 11.656], [0.918, 8.975, 11.371], [6.466, 4.437, 12.023], [6.035, 7.282, 14.41], [4.284, 10.116, 12.515], [10.296, 12.675, 10.071], [0.89, 14.159, 6.334]], "Si": [[1.334, 9.501, 9.169], [6.368, 10.412, 3.618], [6.321, 9.847, 11.476], [6.65, 13.153, 11.061], [5.647, 6.535, 12.278], [3.296, 3.623, 8.432], [1.864, 2.685, 10.667], [8.11, 4.745, 13.599], [11.11, 13.551, 12.034], [5.39, 14.874, 13.457], [2.307, 0.282, 7.771], [6.211, 4.929, 6.602], [7.139, 13.543, 4.485], [2.106, 12.386, 7.259], [3.163, 8.594, 11.221], [7.711, 12.458, 13.128], [9.768, 14.886, 9.745]], "Te": [[8.048, 10.625, 1.739], [9.375, 4.815, 4.108], [11.245, 7.28, 11.522], [5.701, 4.614, 4.183], [7.71, 12.543, 6.721], [7.38, 3.779, 0.768], [12.015, 9.533, 10.145], [13.826, 11.471, 5.407], [11.716, 4.799, 7.077], [9.138, 13.477, 2.922], [7.545, 9.919, 5.808], [0.891, 0.502, 9.868], [12.438, 3.692, 9.619], [13.612, 13.096, 12.268], [13.511, 5.845, 10.953], [13.566, 2.051, 12.285], [12.475, 2.358, 0.086], [0.852, 2.429, 2.3], [7.524, 2.879, 7.269], [2.929, 0.755, 3.155], [13.56, 14.351, 0.248], [13.127, 0.042, 7.593], [8.195, 1.197, 0.374], [9.876, 8.389, 2.187], [11.947, 2.131, 3.002], [7.637, 6.847, 3.198], [13.735, 14.992, 2.98], [2.738, 4.356, 1.653], [9.942, 13.039, 14.186], [14.905, 6.112, 4.137], [0.951, 8.6, 5.443], [1.674, 13.39, 2.975], [11.613, 5.984, 2.977], [9.173, 1.278, 3.6], [14.34, 4.215, 6.038], [11.555, 7.936, 5.939], [1.699, 0.053, 14.199], [11.703, 10.079, 4.091], [11.806, 13.275, 5.956], [14.913, 7.917, 7.906], [2.322, 12.733, 0.349], [6.391, 0.865, 4.736], [0.97, 3.208, 12.963], [2.474, 8.536, 0.025], [13.374, 11.459, 1.168], [2.654, 9.686, 2.503], [15.038, 7.225, 14.964], [11.333, 4.963, 15.005], [10.555, 1.12, 7.742], [10.314, 9.294, 7.989], [13.504, 10.652, 13.532], [8.862, 4.981, 8.713], [13.654, 8.591, 1.88], [2.826, 5.545, 4.114], [6.029, 12.912, 14.943], [7.279, 0.067, 9.578]]}}, "structure_relaxed_by_dft": {"cubic_cell_side_angstrom": 15.066, "positions_angstrom": {"Se": [[3.043, 10.959, 6.208], [3.227, 6.718, 12.27], [8.108, 6.528, 6.894], [5.452, 12.094, 3.724], [3.06, 2.455, 6.54], [8.431, 7.015, 13.877], [5.214, 8.329, 3.67], [0.994, 12.108, 9.242], [6.351, 11.355, 9.737], [4.422, 14.024, 11.607], [3.401, 9.033, 9.181], [4.501, 5.767, 7.59], [1.354, 4.786, 9.047], [7.162, 1.163, 12.896], [3.869, 1.346, 14.52], [3.935, 14.067, 7.899], [4.01, 2.787, 10.153], [6.45, 7.824, 10.71], [9.721, 4.138, 11.849], [8.028, 10.332, 12.91], [10.757, 0.765, 11.404], [0.861, 9.409, 11.634], [6.015, 4.524, 12.356], [6.177, 7.475, 14.575], [4.307, 10.327, 12.632], [10.247, 12.659, 10.034], [0.93, 14.318, 6.272]], "Si": [[1.271, 9.839, 9.406], [6.626, 10.118, 3.856], [6.27, 9.938, 11.526], [6.533, 13.218, 11.071], [5.499, 6.735, 12.515], [3.339, 3.948, 8.284], [1.74, 2.999, 10.43], [8.106, 4.832, 13.198], [11.057, 13.632, 11.961], [5.3, 15.035, 13.449], [2.282, 0.576, 7.622], [6.51, 4.944, 6.747], [7.128, 13.413, 4.56], [2.172, 12.669, 7.358], [3.05, 8.845, 11.414], [7.663, 12.582, 13.109], [9.731, 14.856, 9.579]], "Te": [[8.193, 10.529, 1.926], [10.06, 4.754, 4.068], [11.142, 7.363, 11.474], [6.166, 4.291, 4.325], [7.815, 12.549, 6.805], [8.305, 3.911, 0.537], [12.304, 9.455, 10.047], [14.131, 11.311, 5.32], [11.806, 4.888, 7.551], [9.062, 13.694, 2.947], [7.576, 9.83, 6.197], [0.692, 0.864, 9.594], [12.737, 3.736, 9.911], [13.504, 13.047, 12.364], [13.455, 5.874, 11.539], [13.684, 1.945, 12.437], [12.462, 2.066, 0.031], [1.243, 1.486, 3.308], [7.437, 3.259, 8.402], [3.174, 14.567, 3.037], [13.18, 14.092, 0.476], [12.931, 15.036, 7.232], [7.858, 1.211, 0.401], [10.01, 8.383, 2.042], [11.69, 1.996, 3.068], [7.869, 6.417, 3.352], [13.286, 14.757, 3.187], [1.68, 3.783, 1.814], [9.85, 13.271, 14.128], [14.854, 6.371, 4.607], [1.325, 8.877, 5.723], [1.328, 12.584, 2.227], [11.959, 5.735, 2.287], [8.654, 1.394, 3.608], [13.95, 4.075, 5.94], [11.575, 7.917, 5.917], [1.596, 0.175, 14.032], [12.002, 9.775, 3.833], [11.992, 13.08, 5.442], [14.703, 8.563, 7.985], [2.033, 12.614, 14.596], [6.163, 0.643, 4.866], [0.938, 3.467, 12.794], [2.976, 8.751, 0.177], [13.613, 11.006, 0.97], [3.163, 9.762, 2.678], [0.746, 7.042, 14.978], [11.377, 4.722, 14.819], [10.381, 1.017, 7.477], [10.509, 9.492, 7.904], [12.795, 10.569, 13.358], [8.94, 5.453, 9.315], [14.173, 8.284, 1.722], [2.333, 5.459, 3.879], [6.084, 13.187, 15.018], [7.223, 0.011, 9.523]]}}, "run_times": ["melt and quench on a learned NEP in LAMMPS, and an anneal on PET-MAD-S 1.6, 6 runs (100 atoms): 950 to 992 s each on 4 vCPUs (AMD EPYC, Intel Xeon).", "r²SCAN+rVV10 relaxation in VASP, 6 runs (100 atoms): 399 to 1,802 s each on 16 vCPUs (AMD EPYC, Intel Xeon).", "r²SCAN response to a field in VASP (100 atoms): 7,411 s on 16 vCPUs (AMD EPYC).", "r²SCAN+rVV10 force constants in VASP (100 atoms): 712 s on 16 vCPUs (AMD EPYC).", "r²SCAN+rVV10 elastic constants in VASP, 6 runs (100 atoms): 822 to 1,998 s each on 16 vCPUs (AMD EPYC, Intel Xeon).", "HSE06 levels in VASP, 4 runs (100 atoms): 154 to 464 s each on 16 vCPUs (AMD EPYC, Intel Xeon).", "r²SCAN optical spectrum in VASP, 4 runs (100 atoms): 406 to 1,282 s each on 16 vCPUs (AMD EPYC).", "r²SCAN response to a field in VASP, with no result, 3 runs: 55 to 5,116 s each on 16 vCPUs (AMD EPYC)."]}